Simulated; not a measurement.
{"material": "amorphous Al₈₀Zr₂₀ oxynitride with 16% N", "family": "silicate glasses and oxynitrides", "design": {"base": "Al", "second": "Zr", "second_percent": 20, "third": null, "third_percent": 0, "fourth": null, "fourth_percent": 0, "nitrogen": 16}, "nominal_atomic_percent": {"Al": 32.24, "N": 9.55, "O": 50.15, "Zr": 8.06}, "method": "One cell of this glass, which learned potentials quenched from the melt and DFT then relaxed. One cell's values scatter about the glass's. Springs kept the hot anions from pairing. So fast a quench leaves more disorder than a real glass has, and the composition may really crystallise or unmix. VASP then calculated the cells in r²SCAN+rVV10 at one k-point, without spin. A cell counts as relaxed if no force is over 0.15 eV/Å. A learned potential proposes how the ions follow a strain or a field, and directions in which it slides are pinned. That can leave one cell's modulus a fifth too high. The moduli are Voigt's averages, an upper bound. Neighbours are counted within 1.32 times the cation's usual distance to its three nearest anions, and their means are over the cations. The mean bond length averages each kind of bond's median. The formation energy is from the elements' crystals and molecules, whose runs had their own cutoff and k-meshes, with no correction. The electrons' responses are plain r²SCAN's. The spectrum is of independent electrons on a finer mesh, with the empty bands raised by HSE06's shift. Tauc's line is fitted where α is 30,000 to 200,000 per cm, and no gap is given where it ends well below the cells' lowest transitions. The index is at 633 nm, from ε∞ in a finite field, with that spectrum's dispersion.", "check_against_measurements": {"summary": "Against measurements on dense films and bulk glasses of oxides and oxynitrides, this method's mean error, and its root-mean-square error in a change, were: density 1% low and 5% (45 cases); Young's modulus 18% low and 21% (29 cases); index 1% high and 3% (34 cases); dielectric constant κ 3% low and 37% (76 cases); Tauc gap 13% low and 23% (31 cases, and 1 with no value). Over amorphous materials of all sorts, they were 1% high and 2% for 50 bond lengths, and 1% high and 13% for 53 coordination numbers. No formation energy or thermal conductivity was compared.", "properties": {"density": {"bar": "met", "least_change_taken_as_resolved": "12%"}, "Young's modulus": {"bar": "missed, with an error in a change of 21% (23% among films), against a bar of 11% and 64% for predicting no change", "least_change_taken_as_resolved": "26%"}, "refractive index": {"bar": "missed, with an error in a change of 4.1% among films, against a bar of 3.5% and 19% for predicting no change", "least_change_taken_as_resolved": "7%"}, "dielectric constant κ": {"bar": "missed, with an error in a change of 37% (45% among films), against a bar of 15% and 90% for predicting no change", "least_change_taken_as_resolved": "57%"}, "Tauc gap": {"bar": "missed, with an error in a change of 23%, against a bar of 9% and 39% for predicting no change", "least_change_taken_as_resolved": "26%"}, "mean bond length": {"bar": "missed, with an error in a change of 2.7% among films, against a bar of 2% and 22% for predicting no change", "least_change_taken_as_resolved": "4%"}, "mean coordination number": {"bar": "missed, with an error in a change of 13% (15% among films), against a bar of 10% and 69% for predicting no change", "least_change_taken_as_resolved": "17%"}}}, "atoms_in_the_cell": {"Al": 31, "N": 9, "O": 49, "Zr": 8}, "density_g_per_cm3": 3.898, "youngs_modulus_gpa": 176.613, "mean_coordination": 4.923, "mean_bond_length_angstrom": 1.915, "formation_energy_ev_per_atom": -2.994, "static_dielectric_constant": 12.238, "refractive_index": 1.917, "tauc_gap_ev": 4.556, "bulk_modulus_gpa": 148.934, "shear_modulus_gpa": 67.805, "electronic_dielectric_constant": 3.575, "hse06_gap_between_levels_at_gamma_ev": 4.544, "failures": [], "structure_from_the_learned_potential": {"cubic_cell_side_angstrom": 10.183, "positions_angstrom": {"Al": [[4.723, 7.44, 8.797], [5.509, 0.398, 6.009], [2.656, 8.428, 6.933], [9.737, 2.569, 4.268], [9.044, 4.243, 9.077], [3.387, 8.505, 4.027], [6.551, 5.109, 6.987], [6.9, 0.847, 3.658], [3.721, 5.748, 6.231], [6.226, 0.383, 0.607], [6.936, 2.157, 8.215], [0.774, 6.075, 7.699], [6.322, 5.215, 9.812], [1.766, 3.731, 9.129], [8.273, 9.097, 2.033], [8.868, 0.49, 9.363], [3.628, 5.794, 3.335], [0.501, 0.414, 2.101], [8.572, 0.624, 5.999], [9.19, 7.256, 10.168], [0.35, 8.789, 5.019], [0.652, 7.461, 2.54], [6.148, 7.281, 1.201], [8.882, 6.589, 5.248], [3.337, 0.799, 1.568], [4.078, 2.758, 6.846], [0.9, 4.845, 5.191], [7.323, 2.778, 1.09], [4.442, 0.201, 8.616], [4.552, 3.756, 1.882], [3.744, 1.521, 4.053]], "N": [[8.782, 8.773, 9.055], [3.472, 2.403, 2.445], [0.833, 7.79, 0.532], [7.325, 1.46, 9.844], [7.511, 6.172, 0.638], [5.288, 1.475, 7.544], [4.906, 4.368, 6.442], [8.221, 1.675, 4.547], [5.511, 1.594, 4.626]], "O": [[0.23, 3.457, 8.294], [2.321, 4.767, 4.043], [7.571, 4.161, 5.901], [0.387, 0.759, 8.811], [3.245, 8.195, 9.656], [1.196, 7.847, 7.736], [2.879, 9.985, 7.82], [9.513, 5.964, 8.907], [7.045, 6.727, 6.133], [9.187, 0.185, 1.182], [4.898, 6.488, 0.155], [2.749, 2.757, 8.048], [5.767, 3.758, 0.584], [0.355, 9.25, 3.236], [3.495, 10.096, 3.16], [0.567, 3.025, 5.664], [5.304, 7.359, 2.722], [0.625, 5.608, 1.78], [3.299, 5.019, 1.667], [4.135, 6.743, 4.768], [1.998, 5.479, 9.103], [1.641, 3.132, 0.516], [9.944, 4.247, 3.713], [7.315, 9.29, 3.532], [8.426, 1.431, 7.554], [4.496, 0.517, 0.204], [8.781, 3.743, 0.574], [9.825, 5.589, 6.326], [9.053, 7.552, 1.915], [0.16, 0.276, 5.878], [6.221, 6.34, 8.336], [1.822, 0.221, 0.955], [2.138, 8.677, 5.29], [0.611, 1.911, 2.992], [2.593, 7.365, 2.753], [7.489, 3.686, 2.692], [0.217, 6.976, 4.25], [6.498, 1.369, 2.041], [7.752, 6.291, 3.844], [5.611, 8.979, 8.484], [6.754, 8.945, 1.01], [7.081, 9.769, 6.266], [7.245, 4.026, 8.494], [3.882, 7.199, 7.275], [9.037, 8.251, 5.951], [2.029, 5.419, 6.504], [3.028, 1.813, 5.672], [5.06, 4.593, 3.376], [4.813, 9.111, 5.21]], "Zr": [[1.327, 9.194, 9.391], [2.499, 6.6, 0.542], [1.146, 1.744, 7.062], [8.702, 5.321, 2.226], [7.507, 8.239, 7.602], [6.47, 3.534, 4.486], [6.22, 7.691, 4.443], [1.541, 3.729, 2.347]]}}, "structure_relaxed_by_dft": {"cubic_cell_side_angstrom": 10.179, "positions_angstrom": {"Al": [[4.679, 7.433, 8.833], [5.483, 0.393, 5.978], [2.669, 8.437, 6.906], [9.715, 2.537, 4.31], [9.047, 4.253, 9.105], [3.43, 8.493, 3.973], [6.591, 5.095, 7.003], [6.924, 0.844, 3.646], [3.714, 5.745, 6.243], [6.238, 0.402, 0.569], [6.986, 2.125, 8.132], [0.779, 6.093, 7.708], [6.311, 5.215, 9.829], [1.757, 3.724, 9.128], [8.24, 9.109, 2.004], [8.857, 0.481, 9.293], [3.605, 5.781, 3.353], [0.501, 0.435, 2.07], [8.632, 0.305, 5.948], [9.175, 7.252, 0.003], [0.448, 8.826, 4.942], [0.642, 7.475, 2.518], [6.125, 7.295, 1.241], [8.893, 6.711, 5.249], [3.335, 0.811, 1.545], [4.082, 2.769, 6.852], [0.865, 4.856, 5.203], [7.329, 2.78, 1.093], [4.436, 0.234, 8.606], [4.542, 3.758, 1.887], [3.735, 1.514, 4.04]], "N": [[8.761, 8.753, 9.054], [3.46, 2.408, 2.443], [0.817, 7.788, 0.534], [7.345, 1.492, 9.804], [7.497, 6.193, 0.645], [5.303, 1.474, 7.514], [4.924, 4.375, 6.453], [8.274, 1.528, 4.584], [5.513, 1.589, 4.589]], "O": [[0.212, 3.454, 8.303], [2.287, 4.773, 4.051], [7.57, 4.08, 5.937], [0.396, 0.751, 8.788], [3.226, 8.185, 9.672], [1.207, 7.857, 7.717], [2.896, 9.984, 7.803], [9.52, 5.966, 8.926], [7.16, 6.728, 6.193], [9.185, 0.177, 1.165], [4.883, 6.481, 0.192], [2.762, 2.767, 8.055], [5.764, 3.763, 0.592], [0.435, 9.254, 3.185], [3.496, 10.092, 3.122], [0.556, 3.058, 5.68], [5.284, 7.444, 2.764], [0.591, 5.616, 1.796], [3.279, 5.007, 1.683], [4.15, 6.719, 4.784], [1.988, 5.478, 9.108], [1.614, 3.141, 0.524], [9.905, 4.233, 3.736], [7.294, 9.275, 3.512], [8.4, 1.204, 7.5], [4.501, 0.557, 0.19], [8.774, 3.771, 0.608], [9.81, 5.682, 6.326], [9.028, 7.566, 1.934], [0.308, 0.292, 5.84], [6.181, 6.332, 8.346], [1.822, 0.244, 0.923], [2.187, 8.626, 5.253], [0.596, 1.912, 2.997], [2.594, 7.339, 2.744], [7.47, 3.673, 2.718], [0.222, 7.004, 4.239], [6.548, 1.35, 2.018], [7.728, 6.326, 3.875], [5.58, 8.978, 8.551], [6.73, 8.95, 0.991], [6.965, 9.627, 6.239], [7.271, 4.03, 8.494], [3.877, 7.197, 7.289], [9.041, 8.478, 5.81], [2.019, 5.413, 6.514], [3.042, 1.828, 5.666], [5.045, 4.604, 3.378], [4.754, 9.119, 5.19]], "Zr": [[1.33, 9.193, 9.388], [2.486, 6.59, 0.559], [1.155, 1.739, 7.04], [8.687, 5.329, 2.256], [7.393, 8.223, 7.704], [6.435, 3.53, 4.505], [6.227, 7.734, 4.504], [1.518, 3.717, 2.365]]}}, "run_times": ["melt and quench on the learned potential PET-MAD-S 1.6 (with VASP's single points, to correct its pressure), 6 runs (97 to 104 atoms): 5,369 to 9,700 s each on 4 vCPUs (AMD EPYC).", "r²SCAN+rVV10 relaxation in VASP, 6 runs (97 to 104 atoms): 188 to 534 s each on 16 vCPUs (AMD EPYC, Intel Xeon).", "r²SCAN response to a field in VASP, 4 runs (97 to 104 atoms): 565 to 1,370 s each on 16 vCPUs (AMD EPYC, Intel Xeon).", "r²SCAN+rVV10 force constants in VASP, 4 runs (97 to 104 atoms): 354 to 523 s each on 16 vCPUs (Intel Xeon).", "r²SCAN+rVV10 elastic constants in VASP, 6 runs (97 to 104 atoms): 629 to 1,268 s each on 16 vCPUs (AMD EPYC, Intel Xeon).", "HSE06 levels in VASP, 4 runs (97 to 104 atoms): 58 to 96 s each on 16 vCPUs (AMD EPYC, Intel Xeon).", "r²SCAN optical spectrum in VASP, 4 runs (97 to 104 atoms): 327 to 998 s each on 16 vCPUs (AMD EPYC, Intel Xeon)."]}